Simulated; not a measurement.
{"property": "capture of carriers at a defect's level", "host": "α-quartz SiO₂", "formula": "SiO2", "space_group": "P3_221", "defect": "Hg on a site of Si", "symbol": "Hg_Si", "level": "(-1/-2)", "method": "Every value is calculated by DFT, and not measured, in our plane-wave PAW DFT code. Each is under its method's name: the screened hybrid HSE06; DD-r²SCAN, which is r²SCAN with a share of 1/ε∞ = 0.417 of unscreened exact exchange; the middle-range hybrid HISS; or plain r²SCAN, whose gap is too narrow. The cell has 144 sites, on r²SCAN's lattice, with one mean-value k-point and smooth cutoffs centred on 510 eV (HSE06 and HISS) and 540 eV (DD-r²SCAN and r²SCAN). Each charge's start came from a search of many sites, shapes and spins in r²SCAN and HSE06. HSE06 relaxed those starts. To find two states that a downhill path joins, one charge's structure is then given the other charge and relaxed. Each method relaxed both states at those spins, and followed each along the line through the minima, with closed shells kept unpolarised. Lower electronic states were searched for at both minima's structures, and not at the other points. The points take a looser SCF tolerance than the default, which moved a test's energy by under 0.2 meV. Where the carrier leaves its orbital on the defect, the difference of the two curves is extended as a straight line. Levels have Kumagai and Oba's correction (Phys. Rev. B 89, 195205), and count from that method's own band edges. The ions beyond the cell are added, as a second vibration that a point charge displaces, to the relaxation energies, Huang–Rhys factors, light, barriers and cross-sections. Cross-sections follow Alkauskas, Yan and Van de Walle (Phys. Rev. B 90, 075202), on each method's anharmonic curves. All take HSE06's electron–phonon coupling with the bands within 26 meV of the edge, uncorrected for the cell's charge, and a point charge's Sommerfeld factor at HSE06's harmonic mean mass. That analysis is by our own code. There is no spin–orbit coupling, dispersion term, vibrational entropy or narrowing of the gap by vibrations.", "lab_check": {"result": "This kind missed most of the marks that were set before it was compared with measurements. Only its levels passed. The figures are HSE06's, mostly for Si, Ge and GaN, and no gate oxide or silicon nitride was checked.", "levels": "Passed in HSE06 and DD-r²SCAN, and missed in the other two. 55 of 57 were found, and missed by 0.13 eV on average (10% of the gap), and by up to 0.67. DD-r²SCAN's missed by 0.13, HISS's by 0.18 and r²SCAN's by 0.28. Differences within a host missed by 0.14 eV, which is 90% of their mean size, though those over 0.2 eV had the right sign in 93% of pairs. The only three in oxides (Ga₂O₃ and ZnO) were all about 0.4 eV too shallow (34 to 71% of their depth). HSE06's gaps of GaN and AlN are 8% too narrow, and the other hybrids' 5 to 16% too wide. Oxides' gaps may be further off.", "relaxation_energies": "Missed. 20 were too large by 0.17 eV on average (53% of the measured mean), as an offset and not a factor, and the other hybrids' were larger still. In GaN about 0.07 eV of that comes from how the measured ones are defined. Changes within a host were good to 28%, and those over 0.1 eV had the right sign in 96% of pairs. Ten phonon energies were 37% too low, largely as they leave out the ions beyond the cell.", "light": "Missed. All 16 energies were too low, by 0.45 eV on average (17%; DD-r²SCAN's missed by 12% and HISS's by 11%) and by up to 1.3 in ZnO, though changes over 0.2 eV within a host all had the right sign. Ten widths in GaN were within 11% on average, but their order was unreliable.", "cross_sections": "Missed badly. 30 of 44 got a value. The 16 that release under three times their relaxation energy were off by a median factor of 10, and by up to 10⁵. The other 14 were off by a median factor of about 6,000, and by up to 10¹⁰ or more, nearly all too low, as were all 7 at attractive centres.", "barriers": "Missed. The cross-sections' own had a value for only 11, which missed by 0.02 eV on average, or as much as their size. Of the 16 classical barriers on the curves, 8 were under 0.1 eV, and the rest were 0.12 to 2.3 eV. So a high barrier or a small cross-section here doesn't show that the real capture is slow."}, "known_error": "A random sample, of 69 levels of 25 defects, was repeated in HSE06 in a cell about twice as large, at one k-point. In gaps over 2 eV the levels moved by 0.3% of the gap on average, the relaxation energies by 1.5% of their mean and the barriers by 5% of theirs. In narrower gaps those were 1.3%, 7% and 27%, the last mostly in a few cases. Cross-sections typically moved under twofold, but at worst by over 10⁵ (in Ge). By the later, fuller set of those repeats, about one in nine distances between the minima, and one in seven Huang–Rhys factors, moved by 10% or more. Searching 26 crossings in all coordinates changed their barriers by about 20% of their mean, and lowered 5 by over 0.1 eV. In a small cell, VASP's HSE06 repeated 172 sums of the two relaxation energies to 0.3% of their mean in the wider gaps, and to 0.5% in the narrower. In one more it ended in another electronic state, and was 55% higher. A barrier that rests on an extended curve is rough. Searching 47 defects again, with three times the random moves, found a state that was over 0.1 eV lower at 5 of their 154 stable charges (3%), all in oxides.", "definitions": "Q is the mass-weighted distance along the straight line from the higher charge's minimum (x = 0) to the lower's (x = 1). A charge's relaxation energy is its energy at the other's structure above its own minimum. Its phonon energy is from the cell's curvature along Q about that minimum, and its Huang–Rhys factor counts the phonons in its relaxation. A barrier on the curves is the least classical energy at which the two states meet, with the carrier at its band's edge. Tunnelling or a crossing off the line can make a real activation energy far lower, and a repulsive centre's field adds to it. Marcus's is (released − λ)²/4λ, for the mean relaxation energy λ, where the two are within twofold. A capture is inverted if it releases more than the final charge's relaxation energy. Light's energies are vertical ones, between the level and that band's edge. They're given where they lie in the gap and both charges keep the carrier on the defect, and don't show that it glows. A width is at half height, for a Gaussian. It takes one vibration along the line for all those in the cell, and so is narrower than they would give wherever soft and stiff ones both take part. A cross-section is for direct capture by many phonons alone, into one final structure, and is the coefficient over √(3kT/m), with the density-of-states mass. It leaves out capture through excited or hydrogen-like states, other vibrations, Auger capture and light, so a real one can be far larger. The carrier is taken to be in its band, though many oxides trap holes by themselves. A host's atom between the sites, with an empty site beside it, has sometimes just swung aside by about 1 Å, with its bonds whole. A small v is a vacancy.", "notes_with_values_in_HSE06_unless_they_name_another_method": ["Some of these results are doubtful; see the notes after them."], "band_gap_eV": {"HSE06": 7.82, "DD-r²SCAN": 10.58, "HISS": 8.97, "r²SCAN": 6.61}, "level_above_valence_band_eV": {"HSE06": 3.95, "DD-r²SCAN": 5.6, "HISS": 4.46, "r²SCAN": 3.34}, "distance_between_the_minima_u½Å": {"HSE06": 2.61, "DD-r²SCAN": 4.43, "HISS": 3.0, "r²SCAN": 1.92}, "longest_move_of_an_atom_Å": {"HSE06": 0.25, "DD-r²SCAN": 0.27, "HISS": 0.26, "r²SCAN": 0.16}, "part_of_each_relaxation_energy_from_ions_beyond_the_cell_eV": 0.33, "states": [{"charge": -1, "net_spin_μB": 1, "structure_in_HSE06": "One Hg lies 0.57 Å from a 4-fold site of Si, with 4 O at 1.97 to 2.19 Å.", "relaxation_energy_eV": {"HSE06": 0.9, "DD-r²SCAN": 1.21, "HISS": 0.96, "r²SCAN": 0.77}, "phonon_energy_meV": {"HSE06": 27, "DD-r²SCAN": 21, "HISS": 24, "r²SCAN": 32}, "Huang_Rhys_factor": {"HSE06": 24.0, "DD-r²SCAN": 45.0, "HISS": 28.0, "r²SCAN": 17.0}}, {"charge": -2, "net_spin_μB": 0, "structure_in_HSE06": "One Hg lies 0.57 Å from a 4-fold site of Si, with 4 O at 2.05 to 2.24 Å.", "relaxation_energy_eV": {"HSE06": 0.88, "DD-r²SCAN": 1.47, "HISS": 1.01, "r²SCAN": 0.79}, "phonon_energy_meV": {"HSE06": 26, "DD-r²SCAN": 23, "HISS": 25, "r²SCAN": 32}, "Huang_Rhys_factor": {"HSE06": 24.0, "DD-r²SCAN": 53.0, "HISS": 30.0, "r²SCAN": 17.0}}], "electron_capture": {"reaction": "Hg_Si(-1) + e⁻ → Hg_Si(-2)", "centre": "repulsive", "energy_released_eV": {"HSE06": 3.87, "DD-r²SCAN": 4.98, "HISS": 4.52, "r²SCAN": 3.26}, "barrier_on_the_curves_eV": {"HSE06": "over 2.5", "HISS": "over 2.5"}, "Marcus's_barrier_eV": {"HSE06": "over 2.5", "DD-r²SCAN": 2.47, "HISS": "over 2.5", "r²SCAN": 1.98}, "emitted_light_eV": {"HSE06": 2.99, "DD-r²SCAN": 3.51, "HISS": 3.51, "r²SCAN": 2.47}, "its_width_at_0_K_eV": {"HSE06": 0.55, "DD-r²SCAN": 0.61, "HISS": 0.57, "r²SCAN": 0.56}, "absorbed_light_that_frees_the_carrier_eV": {"HSE06": 4.77, "DD-r²SCAN": 6.19, "HISS": 5.48, "r²SCAN": 4.04}, "doubts_on_the_cross_section": "In HSE06 the capture releases over three times its relaxation energy, where one vibration gives far too little, and other routes usually take over. A point charge overstates the repulsion of so heavy or weakly screened a carrier.", "direct_multiphonon_cross_section_at_300_K_cm²": {"HSE06": "under 1e-24", "HISS": "under 1e-24", "r²SCAN": "under 1e-24"}, "in_HSE06": {"coupling_eV_per_u½Å": 0.072, "coupling_taken_at": "Hg_Si(-2)", "Sommerfeld_factor_at_300_K": 3.5e-05}}, "hole_capture": {"reaction": "Hg_Si(-2) + h⁺ → Hg_Si(-1)", "centre": "attractive", "energy_released_eV": {"HSE06": 3.95, "DD-r²SCAN": 5.6, "HISS": 4.46, "r²SCAN": 3.34}, "barrier_rests_on_an_extended_curve_in": "HSE06, DD-r²SCAN, HISS and r²SCAN", "barrier_on_the_curves_eV": {"HSE06": "over 2.5", "DD-r²SCAN": "over 2.5", "HISS": "over 2.5"}, "Marcus's_barrier_eV": {"HSE06": "over 2.5", "DD-r²SCAN": "over 2.5", "HISS": "over 2.5", "r²SCAN": 2.1}, "emitted_light_eV": {"HSE06": 3.05, "DD-r²SCAN": 4.39, "HISS": 3.49, "r²SCAN": 2.57}, "its_width_at_0_K_eV": {"HSE06": 0.56, "DD-r²SCAN": 0.53, "HISS": 0.55, "r²SCAN": 0.55}, "absorbed_light_that_frees_the_carrier_eV": {"HSE06": 4.83, "DD-r²SCAN": 7.07, "HISS": 5.47, "r²SCAN": 4.13}, "doubts_on_the_cross_section": "In HSE06 the capture releases over three times its relaxation energy, where one vibration gives far too little, and other routes usually take over. The coupling along the line is very weak, as it is where symmetry forbids it, so other vibrations, or a band just past the edge, may carry the capture. An attractive centre often captures much faster through its hydrogen-like states.", "direct_multiphonon_cross_section_at_300_K_cm²": {"HSE06": "under 1e-24", "HISS": "under 1e-24", "r²SCAN": "under 1e-24"}, "in_HSE06": {"coupling_eV_per_u½Å": 0.0002, "coupling_taken_at": "Hg_Si(-1)", "Sommerfeld_factor_at_300_K": 130.0}}, "agreement_between_methods": {"the_level_lies": {"in the gap's upper half": "HSE06, DD-r²SCAN and r²SCAN", "in the gap's lower half": "HISS"}, "the_lower_barrier_on_the_curves_is": {"neither, within 0.05 eV or both too high": "HSE06 and HISS", "the electron's": "DD-r²SCAN and r²SCAN"}, "the_electron's_capture_is": {"inverted": "HSE06, DD-r²SCAN, HISS and r²SCAN"}, "the_hole's_capture_is": {"inverted": "HSE06, DD-r²SCAN, HISS and r²SCAN"}, "range_of_λ_among_the_hybrids_as_percent_of_its_mean": 42}, "atoms_in_HSE06": {"orbital_that_takes_the_carrier": "By Löwdin's projections at x = 0.5 and one k-point, which can make like atoms differ, it has 23% on Hg1 (mostly d), 21% on O3 (mostly p), 21% on O4 (mostly p), 13% on O1 (mostly p) and 13% on O2 (mostly p), and 0% on the half of the atoms that is furthest from the defect.", "bonds_and_near_distances_that_change_most_Å_from_-1_to_-2": ["O1–Hg1 1.965 → 2.055", "O2–Hg1 1.965 → 2.055", "O3–Hg1 2.191 → 2.242", "O4–Hg1 2.191 → 2.242", "Si1–O3 1.581 → 1.546", "Si2–O4 1.581 → 1.546"], "columns": "atom | place at x = 0, in Å from the defect's middle | move to x = 1, in Å | moments at x = 0 and 1, in μB | Bader charges likewise", "nearest_atoms": ["Hg1 | 0.00 0.00 0.00 | -0.01 0.01 0.00 | 0.25 0.00 | 1.35 1.16", "O1 | 1.81 0.65 -0.41 | 0.15 -0.18 0.04 | 0.12 0.00 | -1.35 -1.47", "O2 | -1.47 -1.24 0.41 | 0.08 -0.23 -0.04 | 0.12 0.00 | -1.35 -1.47", "O3 | -0.31 1.52 1.54 | -0.07 0.06 0.01 | 0.21 0.00 | -1.38 -1.54", "O4 | -1.17 1.03 -1.54 | -0.02 0.09 -0.01 | 0.21 0.00 | -1.38 -1.54", "Si1 | 0.67 2.71 1.89 | -0.05 0.01 -0.02 | 0.01 0.00 | 3.33 3.32", "Si2 | -2.69 0.78 -1.89 | 0.02 0.05 0.02 | 0.01 0.00 | 3.33 3.32", "O5 | -3.26 2.15 -2.54 | -0.10 0.02 0.05 | 0.01 0.00 | -1.68 -1.69"]}, "curves_in_HSE06": {"columns": "x | Q in u½Å | the cell's energy in eV above its own minimum, of Hg_Si(-1) | of Hg_Si(-2). Brackets mark a point that the curve leaves out, as one charge's electrons are changing their state there or before it, and a dash one that wasn't obtained.", "points": ["-2.12 | -5.54 | 2.597 | 5.162", "-1.55 | -4.06 | 1.399 | 3.488", "-1.02 | -2.66 | 0.601 | 2.199", "-0.50 | -1.29 | 0.142 | 1.219", "0.00 | 0.00 | 0.000 | 0.551", "0.25 | 0.65 | 0.036 | 0.312", "0.50 | 1.31 | 0.142 | 0.140", "0.75 | 1.96 | 0.318 | 0.035", "1.00 | 2.61 | 0.563 | 0.000", "1.50 | 3.92 | 1.256 | 0.145", "2.02 | 5.27 | 2.242 | 0.609", "2.53 | 6.61 | 3.491 | 1.409", "3.06 | 8.00 | (5.012) | 2.610"]}, "host_crystal": {"primitive_cell_Å": ["4.9192 0.0000 0.0000", "-2.4596 4.2602 0.0000", "0.0000 0.0000 5.4160"], "supercell_matrix": [[-2, 1, 0], [-2, -3, 0], [2, 1, 2]], "nearest_image_Å": 13, "means_over_directions_in_r²SCAN": {"optical_permittivity": 2.4, "static_permittivity": 4.5, "mean_longitudinal_optical_phonon_meV": 124}, "masses_of_one_band_and_valley_in_HSE06": {"electron": {"density_of_states": 0.49, "harmonic_mean": 0.49}, "hole": {"density_of_states": 4.2, "harmonic_mean": 3.0}}}, "notes_on_the_results": {"notes_with_values_in_HSE06_unless_they_name_another_method": ["This Hg_Si(-2) lies 0.15 eV above the lowest that was found at that charge, and so is metastable. The level between the two charges' lowest states is at 3.80 eV from the valence band's edge.", "In DD-r²SCAN an atom ended over 0.25 Å from its start, so the values are for another structure than HSE06's.", "A level that involves a strongly relaxed state can depend on the cell. "]}, "run_times": ["HSE06 relaxation and search for lower electronic states in our DFT code, 4 runs (144 atoms): 16 to 24 s each on one H200.", "HSE06 in our DFT code: both charges' relaxations, the points of both curves, and the searches for lower electronic states (144 atoms): 178 s on one H200.", "HSE06 relaxation of the perfect supercell, and band edges in the primitive cell, in our DFT code (144 atoms): 15 s on one H200.", "HSE06 electron–phonon couplings with the band edges in our DFT code (144 atoms): 106 s on one H200.", "DD-r²SCAN in our DFT code: both charges' relaxations, the points of both curves, and the searches for lower electronic states (144 atoms): 241 s on one H200.", "DD-r²SCAN relaxation of the perfect supercell, and band edges in the primitive cell, in our DFT code (144 atoms): 14 s on one H200.", "HISS in our DFT code: both charges' relaxations, the points of both curves, and the searches for lower electronic states (144 atoms): 202 s on one H100.", "HISS relaxation of the perfect supercell, and band edges in the primitive cell, in our DFT code (144 atoms): 24 s on one H200.", "r²SCAN in our DFT code: both charges' relaxations, the points of both curves, and the searches for lower electronic states (144 atoms): 582 s on 32 vCPUs (Intel Xeon).", "r²SCAN relaxation of the perfect supercell, and band edges in the primitive cell, in our DFT code (144 atoms): 10 s on 32 vCPUs (AMD EPYC)."]}